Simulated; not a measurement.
{"formula": "RuP4", "space_group": "P2_1/c", "property": "infrared spectrum", "method": {"name": "r²SCAN, from the harmonic vibrations at Γ and the Born charges", "program": "dft", "known_error": "In our tests of r²SCAN on 200 measured infrared and Raman lines of 41 crystals, half of the frequencies were within 1.6% and nine in ten within 7%, soft ones worst, but no intensity was compared with a measurement."}, "notes": ["By symmetry, the optical modes are 6Ag + 6Bg, seen in Raman spectra alone; and 8Au + 7Bu, seen in infrared spectra alone.", "Only a few kinds of bond are examined in naming a mode's motion, so it may also stretch others.", "The lines are at their harmonic, transverse frequencies. Stability away from Γ wasn't calculated. Intensities are areas, averaged over directions and for a mole of the formula as it's written. A relative one has the largest as 100, and is null where symmetry forbids the line. Brackets give the direction of the field that is absorbed. Only the main shares of the kinetic energy are given."], "caution": "The crystal's structure or ground state is in some doubt; see the notes after the results.", "values": {"infrared_active_lines": 15, "strongest_line_cm-1": 306, "its_intensity_km_per_mol": 354, "total_intensity_km_per_mol": 1365, "highest_polar_longitudinal_frequency_cm-1": 516, "lines": [{"frequency_cm-1": 166, "symmetry": "Au (∥ b)", "relative_intensity": 22, "raman_active": false, "kinetic_energy": "Ru 59%, P 41%"}, {"frequency_cm-1": 188, "symmetry": "Bu (⊥ b)", "relative_intensity": 5, "raman_active": false, "kinetic_energy": "Ru 89%"}, {"frequency_cm-1": 195, "symmetry": "Au (∥ b)", "relative_intensity": 0, "raman_active": false, "kinetic_energy": "Ru 58%, P 42%"}, {"frequency_cm-1": 213, "symmetry": "Ag", "relative_intensity": null, "raman_active": true, "kinetic_energy": "P 100%"}, {"frequency_cm-1": 231, "symmetry": "Au (∥ b)", "relative_intensity": 1, "raman_active": false, "kinetic_energy": "Ru 84%, P 16%"}, {"frequency_cm-1": 236, "symmetry": "Bg", "relative_intensity": null, "raman_active": true, "kinetic_energy": "P 100%"}, {"frequency_cm-1": 239, "symmetry": "Bu (⊥ b)", "relative_intensity": 43, "raman_active": false, "kinetic_energy": "P 78%, Ru 22%"}, {"frequency_cm-1": 251, "symmetry": "Au (∥ b)", "relative_intensity": 36, "raman_active": false, "kinetic_energy": "P 77%, Ru 23%"}, {"frequency_cm-1": 264, "symmetry": "Bu (⊥ b)", "relative_intensity": 57, "raman_active": false, "kinetic_energy": "P 57%, Ru 43%"}, {"frequency_cm-1": 299, "symmetry": "Bg", "relative_intensity": null, "raman_active": true, "kinetic_energy": "P 100%"}, {"frequency_cm-1": 299, "symmetry": "Ag", "relative_intensity": null, "raman_active": true, "kinetic_energy": "P 100%"}, {"frequency_cm-1": 306, "symmetry": "Bu (⊥ b)", "relative_intensity": 100, "raman_active": false, "kinetic_energy": "P 57%, Ru 43%"}, {"frequency_cm-1": 308, "symmetry": "Au (∥ b)", "relative_intensity": 0, "raman_active": false, "kinetic_energy": "P 98%"}, {"frequency_cm-1": 354, "symmetry": "Ag", "relative_intensity": null, "raman_active": true, "kinetic_energy": "P 100%"}, {"frequency_cm-1": 356, "symmetry": "Au (∥ b)", "relative_intensity": 60, "raman_active": false, "kinetic_energy": "P 71%, Ru 29%"}, {"frequency_cm-1": 360, "symmetry": "Bu (⊥ b)", "relative_intensity": 38, "raman_active": false, "kinetic_energy": "P 88%"}, {"frequency_cm-1": 382, "symmetry": "Bg", "relative_intensity": null, "raman_active": true, "kinetic_energy": "P 100%", "motion": "stretches P–P"}, {"frequency_cm-1": 395, "symmetry": "Ag", "relative_intensity": null, "raman_active": true, "kinetic_energy": "P 100%", "motion": "stretches P–P"}, {"frequency_cm-1": 443, "symmetry": "Bg", "relative_intensity": null, "raman_active": true, "kinetic_energy": "P 100%"}, {"frequency_cm-1": 450, "symmetry": "Au (∥ b)", "relative_intensity": 0, "raman_active": false, "kinetic_energy": "P 100%", "motion": "stretches P–P"}, {"frequency_cm-1": 482, "symmetry": "Bg", "relative_intensity": null, "raman_active": true, "kinetic_energy": "P 100%", "motion": "stretches P–P"}, {"frequency_cm-1": 483, "symmetry": "Ag", "relative_intensity": null, "raman_active": true, "kinetic_energy": "P 100%", "motion": "stretches P–P"}, {"frequency_cm-1": 484, "symmetry": "Bu (⊥ b)", "relative_intensity": 21, "raman_active": false, "kinetic_energy": "P 99%", "motion": "stretches P–P"}, {"frequency_cm-1": 502, "symmetry": "Bu (⊥ b)", "relative_intensity": 1, "raman_active": false, "kinetic_energy": "P 99%", "motion": "stretches P–P"}, {"frequency_cm-1": 509, "symmetry": "Ag", "relative_intensity": null, "raman_active": true, "kinetic_energy": "P 100%", "motion": "stretches P–P"}, {"frequency_cm-1": 516, "symmetry": "Au (∥ b)", "relative_intensity": 0, "raman_active": false, "kinetic_energy": "P 99%", "motion": "stretches P–P"}, {"frequency_cm-1": 523, "symmetry": "Bg", "relative_intensity": null, "raman_active": true, "kinetic_energy": "P 100%", "motion": "stretches P–P"}]}, "structure": {"cell": {"a": 4.703, "b": 4.691, "c": 7.122, "beta": 99.49}, "sites": [["Ru", "2a", 0, 0, 0], ["P", "4e", 0.2151, 0.1911, 0.7485], ["P", "4e", 0.3797, 0.6493, 0.0888]], "relaxed_in": "r²SCAN", "starting_structure": "a calculated one from the Materials Project"}, "ground_state": {"method": "r²SCAN", "program": "dft", "energy_above_hull_meV_per_atom": 17, "magnetic_order": "none"}, "notes_on_the_results": {"notes": ["The Born charges, as means over directions and each element's atoms, are −4.91 for Ru and 1.23 for P. A line's dipole needn't follow from the mean Born charges, since their principal values run from 0.39 to 1.82 for P.", "The remaining notes are on the crystal's structure and ground state.", "The crystal lies 17 meV per atom above another structure of this formula, a measured one (COD 1534314) in space group P-1.", "At its size, the gap in r²SCAN is typically 20 to 40% too narrow, by our tests, and can be under half the real one."]}, "run_times": {"this_property": ["r²SCAN DFPT Γ-point phonons, permittivity and Born charges with their ground state (10 atoms, 160 k-points, further k-points of its own for the field's response): 43 s on 16 vCPUs (AMD EPYC)."]}}